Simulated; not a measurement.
{"formula": "LaPdAl6", "space_group": "P4/mmm", "property": "electric field gradients and quadrupole couplings", "method": {"name": "r²SCAN", "program": "our DFT code", "known_error": "In our tests on 74 crystals, 83 quadrupole couplings of various elements lay typically 10% from the measured ones, and within 25% four times in five, though small ones can be far off."}, "notes": ["The gradients are for atoms at rest. Vzz is the tensor's principal value of largest size. A coupling is the size of eQVzz/h, for the isotope's tabulated quadrupole moment Q (Stone, IAEA, INDC(NDS)-0833, 2021). A site's number counts its element's sites in the structure's order.", "The gradient at Pd is what is left of large parts that cancel. In our repeats of gradients over 0.3 × 10²¹ V/m² that passed our other checks, our DFT code's and VASP's sizes differed by over a quarter at 3 of 36 sites of Pd and 12 of 55 of Pt."], "caution": "Some of these results are doubtful; see the notes after them.", "structure": {"cell": {"a": 4.326, "c": 8.338}, "sites": [["La", "1a", 0, 0, 0], ["Pd", "1b", 0, 0, 0.5], ["Al", "2h", 0.5, 0.5, 0.1505], ["Al", "4i", 0, 0.5, 0.3349]], "relaxed_in": "r²SCAN", "starting_structure": "a calculated one from the Alexandria database"}, "values": {"sites": {"La": {"Vzz_1e21_V_per_m2": 6.93, "asymmetry": 0.0, "isotope": "139La", "quadrupole_coupling_size_MHz": 34.5, "highest_NQR_line_MHz": 7.39}, "Pd": {"Vzz_1e21_V_per_m2": 3.37, "asymmetry": 0.0, "isotope": "105Pd", "quadrupole_coupling_size_MHz": 53.8, "highest_NQR_line_MHz": 16.1}, "Al1": {"Vzz_1e21_V_per_m2": -0.75, "asymmetry": 0.0, "Vzz_axis": "along c (towards a neighbouring Al)", "isotope": "27Al", "quadrupole_coupling_size_MHz": 2.67, "highest_NQR_line_MHz": 0.801}, "Al2": {"Vzz_1e21_V_per_m2": 1.89, "asymmetry": 0.06, "Vzz_axis": "at right angles to c", "isotope": "27Al", "quadrupole_coupling_size_MHz": 6.7, "highest_NQR_line_MHz": 2.01}}}, "ground_state": {"method": "r²SCAN", "program": "our DFT code", "energy_above_hull_meV_per_atom": 0, "magnetic_order": "none"}, "notes_on_the_results": {"notes": ["By Löwdin's projections, Al1's p orbital along the axis of Vzz holds 0.80 electrons, and the two across it 0.79 each on average; Al2's p orbital along the axis of Vzz holds 0.61 electrons, and the two across it 0.77 each on average. These counts move charge from anions to cations, so they compare only between sites with like neighbours, and to about 0.03 electron. In our tests an imbalance of under 0.2 electron followed the gradient poorly.", "At La and Pd, a coarser mesh of k-points may change the gradient by up to a quarter, or by 0.04 × 10²¹ V/m² where it is small."]}, "run_times": {"this_property": ["Our DFT code, r²SCAN single point with electric field gradients (8 atoms, 2,560 k-points): 8 s on 16 vCPUs (AMD EPYC).", "Our DFT code, r²SCAN single point with electric field gradients (8 atoms, 1,210 k-points): 13 s on 4 vCPUs (AMD EPYC).", "Our DFT code, r²SCAN single point (8 atoms, 512 k-points): 10 s on 4 vCPUs (AMD EPYC).", "Together these used 3.7 vCPU-minutes."]}}